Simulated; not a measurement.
{"formula": "Sc3ZrSn2", "space_group": "Cmmm", "property": "electric field gradients and quadrupole couplings", "method": {"name": "r²SCAN", "program": "dft", "known_error": "In our tests on 74 crystals, none a known magnet or with a U, 83 quadrupole couplings lay typically 10% from the measured ones, but small ones can be far off, and in four salts with nearly degenerate d orbitals Fe's Mössbauer splittings were mostly 1.6 to 3 times too large."}, "notes": ["The gradients are for atoms at rest. Vzz is the tensor's principal value of largest size. A coupling is the size of eQVzz/h, for the isotope's tabulated quadrupole moment Q (Stone, IAEA, INDC(NDS)-0833, 2021). A site's number counts its element's sites in the structure's order.", "Spin–orbit coupling is left out, which can move the gradients at and beside Sn. In our tests it moved some heavy elements' by next to nothing, and Bi's in Bi₂Se₃ by over half.", "The gradients are those of the magnetic state, whose order, uneven filling of the orbitals or slight distortion can give a site a gradient or an asymmetry that the structure's symmetry forbids. Where it makes a site's atoms differ, the largest is given. An NQR line leaves out the hyperfine field of that order, which would split it.", "The remaining notes are on the crystal's structure and ground state.", "r²SCAN can give a metal moments that are too large, or that the real one lacks, and can choose the wrong order."], "caution": "Some of these results are doubtful; see the notes after them.", "structure": {"cell": {"a": 4.566, "b": 14.828, "c": 4.057}, "sites": [["Sc", "2a", 0, 0, 0], ["Sc", "4i", 0, 0.3257, 0], ["Zr", "2c", 0.5, 0, 0.5], ["Sn", "4j", 0, 0.1498, 0.5]], "relaxed_in": "r²SCAN", "starting_structure": "a calculated one from the Alexandria database"}, "values": {"sites": {"Sc1": {"Vzz_1e21_V_per_m2": -1.11, "asymmetry": 0.97, "isotope": "45Sc", "quadrupole_coupling_size_MHz": 5.92, "highest_NQR_line_MHz": 1.14}, "Sc2": {"Vzz_1e21_V_per_m2": -1.05, "asymmetry": 0.48, "Vzz_axis": "along b", "isotope": "45Sc", "quadrupole_coupling_size_MHz": 5.61, "highest_NQR_line_MHz": 1.17}, "Zr": {"Vzz_1e21_V_per_m2": 3.68, "asymmetry": 0.15, "isotope": "91Zr", "quadrupole_coupling_size_MHz": 15.6, "highest_NQR_line_MHz": 4.67}, "Sn": {"Vzz_1e21_V_per_m2": 4.98, "asymmetry": 0.48}}}, "ground_state": {"method": "r²SCAN", "program": "dft", "energy_above_hull_meV_per_atom": 97, "magnetic_order": "ferromagnetic"}, "notes_on_the_results": {"notes": ["At Zr and Sn, a coarser mesh of k-points may change the gradient by up to a quarter, or by 0.04 × 10²¹ V/m² where it is small.", "Where the asymmetry is near 1, Vzz's sign and axis say little."]}, "run_times": {"this_property": ["r²SCAN single point with electric field gradients, 2 runs (6 atoms, spin-polarised): 60 s (2,880 k-points) and 67 s (1,350 k-points) on 16 vCPUs."]}}